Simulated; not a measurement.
{"material": "amorphous Y₂O₃ on monolayer WS₂", "family": "amorphous insulators on monolayer channels", "design": {"channel": "WS2", "host": "Y", "guest": null, "share": 0.5, "nitrogen": 0}, "what": "one periodic stack of partly crystallised Y₂O₃ and monolayer WS₂, with two interfaces", "formula": "W12Y44H8O70S24", "method": "A stack is periodic, with one perfect trigonal prismatic sheet of 12 formula units between the two faces of a film of the insulator. The film was melted and quenched alone by the learned potential PET-MAD, with every mass set to 25 u, and four hydrogens on each face, which extra anions balance (two H₂O in an oxide). Restraints kept it within 21 Å, the anions apart, and each hydrogen on an anion near its face. That potential, with D3's dispersion, laid the sheet on the film and set the stack's height. Then r²SCAN+rVV10 relaxed its atoms for up to about eight steps at Γ, and r²SCAN at one other k-point lined up the sheet and the film's middle by the potentials at their atoms. The insulator's edges are medians over 6 cells of the glass alone, which PET-MAD quenched and r²SCAN relaxed. They are from PBE0 with 1/ε∞ of exact exchange, in one snapshot of PET-MAD's zero-point and 300 K vibrations. The sheet is cut from the 2H crystal, as r²SCAN+rVV10 relaxes that. Its edges are the free sheet's in HSE06, each moved as spin–orbit coupling moves r²SCAN's. The code is our DFT code, but for the crystal, the spin–orbit shifts and the glass's ε∞, which are VASP's.", "check_against_measurements": {"summary": "This method failed its check, against 20 barriers for holes by photoemission on MoS₂ and WS₂ of one or more layers. A change of insulator was 1.31 eV off (root mean square), where 0.5 was allowed and predicting no change gives 1.28. The values were 1.0 eV off, and the worst, one each of TiO₂ and ZnO, 2.5 eV. Three changes of channel on silica were 0.95 eV off, against 0.57. Six conduction edges by internal photoemission were from 0.4 eV too low to 1.4 eV too high. These figures are from before hydrogen was tethered to the anions in the melt. The channel's gap, which the barrier for electrons subtracts, is unchecked, as are the density, the permittivity and the bonds.", "properties": {}}, "caveats": ["The barriers rest on the dipoles of the film's faces, which the potential and the assumed amount of hydrogen set, and the standard errors leave that out. The potential feels no long-range field, and nothing keeps a film unpolarised. So a stack's barriers are for the film's middle, between faces whose own can differ by 2 eV. An insulator that is grown on a sheet may meet it quite differently, and its screening of the sheet's gap isn't included.", "A stack has a gap if r²SCAN gives it over 0.3 eV at its one k-point. The others are averaged in, and the mean is unsound if they are the majority.", "By our own rule, a cell is partly crystallised if its cations' strongest Bragg peak is over half a perfect crystal's. Glassy ones have 0.15 to 0.4 of it, and some lie between.", "The hybrid's gaps of these glasses can miss those of real films by about 2 eV either way. Silica's is 9.9 eV against a measured 8.9 (Afanas'ev and Stesmans, 2000).", "The quick quench leaves defects in some films, such as molecules of water, or silicon with under four anions."], "caution": "Some of these results are doubtful; see the notes after them.", "against_photoemission": "In this design's mean, the barrier for holes is 1.70 eV below one group's measured value.", "this_stack": {"electron_barrier_ev": 2.853, "hole_barrier_ev": null, "r2scan_gap_at_one_k_point_ev": 1.446}, "mean_of_all_stacks": {"electron_barrier_ev": 3.091, "hole_barrier_ev": null, "percent_with_a_gap": 100.0}, "partly_crystallised": true, "strongest_bragg_peak_of_the_cations": 0.564, "closest_pair_across_without_hydrogen": {"atoms": "S–O", "angstrom": 2.73}, "hydrogens_on_no_anion": 0, "quench_ps": 14.1, "structure_from_learned_potential": {"lattice_angstrom": [[10.97, 0.0, 0.0], [-5.485, 9.5, 0.0], [0.0, 0.0, 26.38]], "sites_fractional": [["W", 0.1468, 0.6491, 0.0599], ["S", 0.8144, 0.319, 0.9995], ["S", 0.8135, 0.3159, 0.1181], ["W", 0.3145, 0.9843, 0.0578], ["S", 0.9787, 0.6494, 0.0025], ["S", 0.9809, 0.6525, 0.1188], ["W", 0.148, 0.1523, 0.0573], ["S", 0.8143, 0.8171, 0.9992], ["S", 0.8141, 0.8182, 0.1181], ["W", 0.3141, 0.4844, 0.0582], ["S", 0.9804, 0.1516, 0.9987], ["S", 0.9822, 0.1513, 0.1172], ["W", 0.4822, 0.8173, 0.0578], ["S", 0.1472, 0.4856, 0.9995], ["S", 0.1481, 0.4834, 0.1183], ["W", 0.4807, 0.3181, 0.0582], ["S", 0.1473, 0.9823, 0.9984], ["S", 0.1487, 0.987, 0.1161], ["W", 0.6475, 0.6512, 0.0587], ["S", 0.3156, 0.3189, 0.9986], ["S", 0.3139, 0.3173, 0.1171], ["W", 0.8154, 0.9844, 0.0584], ["S", 0.4813, 0.6508, 0.9989], ["S", 0.4806, 0.6517, 0.1175], ["W", 0.6484, 0.1507, 0.0579], ["S", 0.3114, 0.8139, 0.0006], ["S", 0.3163, 0.8189, 0.1173], ["W", 0.8125, 0.4829, 0.06], ["S", 0.4817, 0.1515, 0.9991], ["S", 0.4809, 0.1504, 0.1163], ["W", 0.9798, 0.8183, 0.0589], ["S", 0.6488, 0.4844, 0.9998], ["S", 0.6457, 0.4837, 0.1184], ["W", 0.9813, 0.318, 0.0586], ["S", 0.6493, 0.9843, 0.999], ["S", 0.6478, 0.9844, 0.1171], ["Y", 0.7749, 0.4225, 0.72], ["Y", 0.1526, 0.2658, 0.413], ["O", 0.8105, 0.6077, 0.3234], ["Y", 0.976, 0.8543, 0.5315], ["O", 0.3261, 0.0819, 0.6003], ["O", 0.9416, 0.8042, 0.4485], ["O", 0.2787, 0.5977, 0.6191], ["O", 0.7581, 0.1165, 0.5514], ["O", 0.4921, 0.524, 0.7816], ["O", 0.2633, 0.4589, 0.4684], ["O", 0.5915, 0.689, 0.6216], ["Y", 0.3468, 0.3296, 0.7401], ["O", 0.5429, 0.727, 0.4951], ["O", 0.2363, 0.9956, 0.8355], ["Y", 0.69, 0.8821, 0.5581], ["O", 0.545, 0.2199, 0.4814], ["O", 0.5101, 0.2201, 0.2344], ["Y", 0.0805, 0.5142, 0.4679], ["O", 0.1371, 0.1864, 0.7767], ["O", 0.6108, 0.476, 0.4321], ["Y", 0.7885, 0.1949, 0.63], ["Y", 0.2826, 0.8579, 0.5725], ["O", 0.4667, 0.8029, 0.7383], ["Y", 0.303, 0.3935, 0.2992], ["O", 0.8327, 0.1128, 0.8146], ["O", 0.6667, 0.18, 0.6992], ["Y", 0.3209, 0.0327, 0.2728], ["O", 0.9304, 0.8052, 0.8384], ["O", 0.0943, 0.2929, 0.3358], ["O", 0.6547, 0.0239, 0.4351], ["O", 0.2714, 0.5893, 0.2881], ["Y", 0.4529, 0.1373, 0.67], ["O", 0.3793, 0.9727, 0.3999], ["Y", 0.1558, 0.9296, 0.4157], ["O", 0.4193, 0.7377, 0.3963], ["Y", 0.6546, 0.4492, 0.5093], ["Y", 0.0001, 0.6212, 0.8127], ["O", 0.9676, 0.259, 0.4544], ["Y", 0.9815, 0.7378, 0.2675], ["Y", 0.8445, 0.6111, 0.4066], ["O", 0.2715, 0.3125, 0.662], ["O", 0.9467, 0.4298, 0.7707], ["O", 0.1341, 0.1263, 0.5464], ["O", 0.9959, 0.4103, 0.5433], ["Y", 0.6886, 0.0053, 0.7481], ["O", 0.4606, 0.417, 0.5491], ["Y", 0.3371, 0.1684, 0.5232], ["Y", 0.3418, 0.9148, 0.7654], ["O", 0.6984, 0.9651, 0.6604], ["O", 0.4292, 0.9187, 0.2989], ["O", 0.2622, 0.7495, 0.825], ["O", 0.0563, 0.6489, 0.8958], ["O", 0.0249, 0.0344, 0.3855], ["Y", 0.0707, 0.7593, 0.6761], ["Y", 0.4815, 0.5858, 0.4245], ["Y", 0.7024, 0.6897, 0.8028], ["O", 0.5481, 0.3628, 0.6906], ["Y", 0.2649, 0.8589, 0.8921], ["O", 0.9392, 0.4362, 0.6589], ["Y", 0.9121, 0.5242, 0.5863], ["O", 0.886, 0.8623, 0.268], ["Y", 0.1436, 0.4216, 0.6658], ["O", 0.6896, 0.3534, 0.589], ["O", 0.2689, 0.1594, 0.4411], ["Y", 0.637, 0.9876, 0.8658], ["O", 0.1764, 0.8689, 0.2199], ["Y", 0.3649, 0.5785, 0.5437], ["O", 0.2225, 0.4594, 0.7438], ["Y", 0.1261, 0.1072, 0.6297], ["O", 0.5955, 0.2418, 0.3407], ["O", 0.5465, 0.0281, 0.8014], ["Y", 0.4745, 0.259, 0.4047], ["O", 0.2263, 0.9338, 0.5027], ["Y", 0.9962, 0.0751, 0.3088], ["O", 0.3236, 0.1009, 0.7341], ["O", 0.3705, 0.3897, 0.3753], ["Y", 0.4313, 0.8624, 0.4618], ["O", 0.8626, 0.9704, 0.5012], ["O", 0.4717, 0.9642, 0.9131], ["O", 0.2579, 0.6917, 0.5102], ["Y", 0.3724, 0.6296, 0.8], ["O", 0.1464, 0.8614, 0.3242], ["Y", 0.2654, 0.7449, 0.3458], ["O", 0.1922, 0.4609, 0.8538], ["Y", 0.6536, 0.4103, 0.2812], ["O", 0.6939, 0.7253, 0.3895], ["O", 0.5834, 0.78, 0.8414], ["O", 0.1002, 0.7868, 0.7561], ["O", 0.8211, 0.6179, 0.6652], ["Y", 0.5923, 0.0343, 0.3523], ["Y", 0.4606, 0.783, 0.6556], ["Y", 0.9874, 0.1963, 0.5356], ["O", 0.0896, 0.6659, 0.4059], ["O", 0.0351, 0.9331, 0.6858], ["Y", 0.0369, 0.3064, 0.8001], ["O", 0.8421, 0.4535, 0.4652], ["O", 0.9997, 0.2193, 0.6248], ["O", 0.7577, 0.9764, 0.3349], ["Y", 0.5976, 0.4899, 0.6227], ["O", 0.7909, 0.5568, 0.783], ["O", 0.3139, 0.8748, 0.6677], ["O", 0.5381, 0.5239, 0.2805], ["Y", 0.7505, 0.219, 0.4804], ["Y", 0.8133, 0.9347, 0.4218], ["Y", 0.691, 0.7404, 0.3092], ["O", 0.0649, 0.7533, 0.592], ["O", 0.8966, 0.9254, 0.5971], ["O", 0.2245, 0.1672, 0.2827], ["Y", 0.8004, 0.8216, 0.667], ["O", 0.485, 0.8678, 0.5741], ["O", 0.8025, 0.8664, 0.7493], ["Y", 0.0543, 0.9668, 0.7715], ["O", 0.8482, 0.5158, 0.2326], ["O", 0.7984, 0.6345, 0.5499], ["H", 0.8598, 0.4798, 0.2008], ["H", 0.5094, 0.2221, 0.1978], ["H", 0.1753, 0.8876, 0.1843], ["H", 0.3159, 0.6475, 0.2589], ["H", 0.2969, 0.0958, 0.8378], ["H", 0.9555, 0.8438, 0.8719], ["H", 0.9885, 0.6138, 0.9228], ["H", 0.1791, 0.488, 0.8871]]}, "structure_after_r2scan": {"lattice_angstrom": [[10.97, 0.0, 0.0], [-5.485, 9.5, 0.0], [0.0, 0.0, 26.38]], "sites_fractional": [["W", 0.1248, 0.6265, 0.0597], ["S", 0.7916, 0.2941, 0.0003], ["S", 0.7912, 0.2923, 0.1196], ["W", 0.2918, 0.9607, 0.0588], ["S", 0.9554, 0.6257, 0.0021], ["S", 0.9594, 0.6283, 0.1192], ["W", 0.1257, 0.1285, 0.0591], ["S", 0.7912, 0.7942, 0.0004], ["S", 0.7917, 0.7937, 0.1198], ["W", 0.2919, 0.4611, 0.0595], ["S", 0.9574, 0.1272, 0.0002], ["S", 0.9597, 0.1281, 0.1192], ["W", 0.4604, 0.7949, 0.0589], ["S", 0.1247, 0.4605, 0.9999], ["S", 0.1252, 0.4606, 0.1193], ["W", 0.4581, 0.2934, 0.0599], ["S", 0.124, 0.9603, 0.9994], ["S", 0.1254, 0.9626, 0.1182], ["W", 0.6253, 0.6274, 0.06], ["S", 0.2928, 0.295, 0.9998], ["S", 0.2914, 0.2942, 0.1191], ["W", 0.7917, 0.9605, 0.0604], ["S", 0.4594, 0.6271, 0.9998], ["S", 0.4584, 0.6279, 0.119], ["W", 0.625, 0.126, 0.0594], ["S", 0.2913, 0.7923, 0.0], ["S", 0.2932, 0.7942, 0.1181], ["W", 0.7901, 0.4592, 0.0606], ["S", 0.4595, 0.1277, 0.9998], ["S", 0.4574, 0.1248, 0.1186], ["W", 0.9579, 0.7947, 0.0599], ["S", 0.6251, 0.4602, 0.0006], ["S", 0.6241, 0.4603, 0.1198], ["W", 0.9585, 0.2941, 0.0598], ["S", 0.6273, 0.9612, 0.9997], ["S", 0.6246, 0.9601, 0.1195], ["Y", 0.7791, 0.4242, 0.719], ["Y", 0.163, 0.2778, 0.4131], ["O", 0.8196, 0.6235, 0.3241], ["Y", 0.976, 0.8565, 0.5327], ["O", 0.3306, 0.0845, 0.6007], ["O", 0.9655, 0.8133, 0.451], ["O", 0.2812, 0.5999, 0.6185], ["O", 0.7623, 0.1152, 0.5521], ["O", 0.4968, 0.524, 0.7816], ["O", 0.2691, 0.4668, 0.4677], ["O", 0.5955, 0.6908, 0.6214], ["Y", 0.3516, 0.3314, 0.7386], ["O", 0.5449, 0.7308, 0.4956], ["O", 0.239, 0.998, 0.8343], ["Y", 0.6911, 0.8808, 0.5577], ["O", 0.5567, 0.2372, 0.4793], ["O", 0.5106, 0.2454, 0.2314], ["Y", 0.088, 0.5212, 0.4673], ["O", 0.14, 0.1878, 0.7752], ["O", 0.6238, 0.4923, 0.4298], ["Y", 0.7943, 0.1944, 0.6297], ["Y", 0.2893, 0.8606, 0.5726], ["O", 0.4708, 0.8026, 0.7381], ["Y", 0.3119, 0.4093, 0.2994], ["O", 0.8336, 0.1155, 0.8142], ["O", 0.6708, 0.1811, 0.6992], ["Y", 0.3375, 0.0534, 0.2761], ["O", 0.935, 0.8063, 0.8373], ["O", 0.1047, 0.308, 0.3362], ["O", 0.6596, 0.0387, 0.4364], ["O", 0.283, 0.6047, 0.2877], ["Y", 0.4581, 0.1399, 0.6696], ["O", 0.3876, 0.9822, 0.3971], ["Y", 0.1689, 0.9465, 0.4148], ["O", 0.4315, 0.7542, 0.3956], ["Y", 0.6603, 0.4629, 0.5076], ["Y", 0.0037, 0.6233, 0.8117], ["O", 0.9683, 0.2524, 0.4541], ["Y", 0.9948, 0.7552, 0.2707], ["Y", 0.8592, 0.6259, 0.4074], ["O", 0.2767, 0.3146, 0.6606], ["O", 0.9531, 0.4337, 0.77], ["O", 0.1371, 0.1161, 0.5446], ["O", 0.9918, 0.4039, 0.5415], ["Y", 0.69, 0.0042, 0.7473], ["O", 0.4646, 0.4212, 0.5481], ["Y", 0.3498, 0.1744, 0.5233], ["Y", 0.3432, 0.9121, 0.7619], ["O", 0.7024, 0.9652, 0.6614], ["O", 0.4398, 0.9313, 0.2977], ["O", 0.2664, 0.749, 0.8233], ["O", 0.0665, 0.658, 0.8963], ["O", 0.0343, 0.0473, 0.3857], ["Y", 0.072, 0.7566, 0.6747], ["Y", 0.4934, 0.6032, 0.4239], ["Y", 0.7071, 0.6913, 0.8014], ["O", 0.553, 0.3644, 0.6897], ["Y", 0.2748, 0.8632, 0.8881], ["O", 0.9425, 0.4363, 0.6572], ["Y", 0.9158, 0.5248, 0.5845], ["O", 0.898, 0.8776, 0.2687], ["Y", 0.1477, 0.4227, 0.6646], ["O", 0.694, 0.3574, 0.5849], ["O", 0.2798, 0.1718, 0.4413], ["Y", 0.6408, 0.9887, 0.864], ["O", 0.1924, 0.8823, 0.223], ["Y", 0.3679, 0.5808, 0.5426], ["O", 0.2282, 0.4603, 0.7427], ["Y", 0.1329, 0.1076, 0.6288], ["O", 0.5872, 0.2458, 0.3362], ["O", 0.5434, 0.024, 0.8022], ["Y", 0.4837, 0.275, 0.4039], ["O", 0.2755, 0.9504, 0.4991], ["Y", 0.0072, 0.0903, 0.309], ["O", 0.3269, 0.1024, 0.7336], ["O", 0.3806, 0.4036, 0.3753], ["Y", 0.4332, 0.8777, 0.4628], ["O", 0.8633, 0.9672, 0.5012], ["O", 0.4767, 0.9583, 0.9168], ["O", 0.2598, 0.6936, 0.5105], ["Y", 0.3765, 0.6291, 0.7986], ["O", 0.1582, 0.8822, 0.3264], ["Y", 0.2757, 0.7583, 0.3462], ["O", 0.1915, 0.4633, 0.853], ["Y", 0.6613, 0.4274, 0.2819], ["O", 0.7103, 0.7469, 0.3917], ["O", 0.5887, 0.7831, 0.8395], ["O", 0.1036, 0.7862, 0.7546], ["O", 0.8258, 0.618, 0.6642], ["Y", 0.5972, 0.044, 0.3531], ["Y", 0.4646, 0.7827, 0.6553], ["Y", 0.9905, 0.1908, 0.5351], ["O", 0.0969, 0.6673, 0.4033], ["O", 0.0395, 0.9324, 0.6845], ["Y", 0.0403, 0.3071, 0.7987], ["O", 0.8531, 0.4682, 0.4668], ["O", 0.0061, 0.2207, 0.6237], ["O", 0.7677, 0.9921, 0.3353], ["Y", 0.6029, 0.4922, 0.6212], ["O", 0.7957, 0.5591, 0.7821], ["O", 0.3183, 0.8761, 0.6686], ["O", 0.5485, 0.5424, 0.2815], ["Y", 0.7591, 0.233, 0.4843], ["Y", 0.822, 0.9609, 0.4216], ["Y", 0.7041, 0.7573, 0.3112], ["O", 0.0688, 0.7567, 0.5903], ["O", 0.9003, 0.9327, 0.5974], ["O", 0.2341, 0.1834, 0.2825], ["Y", 0.8047, 0.8235, 0.6663], ["O", 0.4901, 0.8712, 0.5758], ["O", 0.8078, 0.8694, 0.7485], ["Y", 0.0585, 0.9682, 0.7693], ["O", 0.857, 0.5339, 0.2338], ["O", 0.7977, 0.6416, 0.5525], ["H", 0.8723, 0.4963, 0.2032], ["H", 0.4749, 0.27, 0.2022], ["H", 0.2192, 0.8725, 0.1891], ["H", 0.3427, 0.6724, 0.2626], ["H", 0.3029, 0.098, 0.8324], ["H", 0.965, 0.8525, 0.8696], ["H", 0.9954, 0.6303, 0.922], ["H", 0.1716, 0.5055, 0.8815]]}, "definitions": "The barrier for holes is the channel's valence edge less the insulator's, and that for electrons is the insulator's conduction edge less the channel's. By our own rule, the glass's valence edge passes over one filled level for every 20 anions, which in oxides usually puts it 0.2 to 0.7 eV under the highest, and with nitrogen can put it further. Its conduction edge passes over up to as many empty levels that are spread over fewer than ten atoms.", "notes_on_the_results": {"caveats": ["Half or more of this design's stacks partly crystallised, so its mean barriers aren't those of a wholly amorphous insulator."], "why_null": "The main method's barriers for holes are left null, as their mean misses the measurements on this pair by over 1 eV. So are any other method's that miss by as much, and any estimate that is made from them. Those for electrons share the same line-up and weren't compared, so they're doubtful too."}, "run_times": ["r²SCAN and HSE06 on the channel in our DFT code, 2 runs (3 to 12 atoms): 22 to 28 s each on 16 vCPUs (AMD EPYC, Intel Xeon).", "melt, quench and vibrations of the glass with PET-MAD, 6 runs (100 atoms): 794 to 1,457 s each on 4 vCPUs (AMD EPYC, Intel Xeon).", "r²SCAN relaxation of the glass in our DFT code, 6 runs (100 atoms): 71 to 793 s each on 16 vCPUs (AMD EPYC, Intel Xeon).", "levels of the glass in our DFT code, once with HSE06 and twice with dielectric-dependent PBE0, 6 runs (100 atoms): 268 to 374 s each on 16 vCPUs (AMD EPYC, Intel Xeon).", "melt and quench of the film with PET-MAD, 16 runs (122 atoms): 1,244 to 1,571 s each on 4 vCPUs (AMD EPYC).", "relaxation of the sheet on the film with PET-MAD and D3, 16 runs (158 atoms): 348 to 735 s each on 4 vCPUs (AMD EPYC).", "r²SCAN+rVV10 relaxation of the stack in our DFT code, 16 runs (158 atoms): 58 to 243 s each on 16 vCPUs (AMD EPYC, Intel Xeon)."]}